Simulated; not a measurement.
{"step": "CH3CH(CH3)CH3* → CH3C(CH3)CH3* + H*", "face": "CsCl-type RuSi(110)", "about": "Part of a network of reactions for the thermal atomic layer deposition of RuSi on itself. The slab was cut from the crystal at rev-vdW-DF2's lattice (a = 2.931 Å), and is 6.3 Å thick, with its lowest 50% of atoms held and Ru and Si outermost. In rev-vdW-DF2 it had the lowest surface energy of 8 endings of 5 low-index faces that aren't polar, each in its smallest cell, at chemical potentials midway between those of the film's equilibria with its two neighbouring solids. In rev-vdW-DF2's tests of this slab with Cl, CO and an adatom, a finer k-mesh than the energies' moved an energy of adsorption by up to 0.03 eV (1.5%), a wider cell (where the site was the same) by 0.02 eV (1.1%), and more held layers by 0.04 eV (2.2%), where the percentages are of those energies' mean size. The film is taken to be this form of the crystal, though it may grow in another, or be amorphous.", "method": "Plane-wave PAW DFT in our DFT code. rev-vdW-DF2 made the structures and vibrations, from starts that learned potentials proposed, and r²SCAN+rVV10, optB88-vdW and RPBE are single points on those structures. optB88-vdW is close kin to rev-vdW-DF2, so their agreement shows little, and RPBE has no dispersion, so it binds large fragments too weakly. A star marks what is adsorbed. Each fragment is alone in its cell on a clean face, where a film that grows is crowded and rough. Energies are electronic, with no zero-point energy unless they say so. The slab is Ru32Si32, with its lowest 32 atoms held, in a cell of 0.97 nm² by 25 Å, with a dipole correction. Its k-mesh is 2×2 shifted for structures and 3×3 for energies, which are extrapolated from a Gaussian smearing of 0.2 eV. Each energy had a search for lower electronic states. rev-vdW-DF2's also tested for a magnet, and the other methods have spin only where it found one. Wavenumbers are with the slab held still, so by the reduced mass the stretch of a bond to one of its atoms is too low, by up to about half where that atom is much the lighter. Reactants and products are each at their lowest found, and apart, from runs that aren't among those timed here. Free molecules and solids were relaxed in rev-vdW-DF2 too, in cells and meshes of their own, and each method has one cutoff for them and the slab. Atoms count as bonded within 1.22 times the sum of their covalent radii plus 0.1 Å, and hollows of different stacking aren't told apart.", "search": "The learned potential PET-MAD began 18 scans and 40 guesses with the bonds half made, and refined the lowest, which it also tried at 24 other places. Another learned potential climbed from 32 copies of the lowest tops. DFT tried 3 of the lowest paths, and a lower one may exist. Moves between sites and conformers are taken to be faster than the step. One calculator jumped between all these structures, which is the likely cause of any warning on its trajectory's energy.", "known_errors": ["Against 15 barriers of small molecules on Ru, Rh, Ir and NiAl, derived from measurements (three are those of functionals that match molecular beams, one of them RPBE), the mean absolute error was 0.41 eV (46% of the mean size) in rev-vdW-DF2, 0.50 (55%) in r²SCAN+rVV10, 0.35 (39%) in optB88-vdW and 0.16 (18%) in RPBE. On average rev-vdW-DF2 put the 7 from the gas 0.56 eV (77%) too low, the 5 splittings on the surface 0.29 eV (31%) too low and the 3 recombinations 0.28 eV (22%) too high. In rev-vdW-DF2, 29 differences between them of over 0.2 eV (0.87 on average) were 58% off, and 86% had the right sign. So rev-vdW-DF2 missed our pass mark (0.2 eV and 25%, with differences under 50% off and 85% right in sign). RPBE met it. Trends between faces are barely tested. No measured case had a halogen, a precursor or a large ligand, or was on Mo or a silicide.", "A random 162 steps were searched again on PET-MAD alone, about three times as hard and from another seed. In rev-vdW-DF2 its top was over 0.1 eV lower (about 14% of a typical barrier) in 24, and that much higher in 11. Only 10 of the lower ones were converged saddles that lead to the products, and those were at most 0.5 eV lower.", "As a test of the program alone, VASP made r²SCAN+rVV10 single points on the same structures for 1099 steps of smaller fragments without spin. Its barriers differed from our DFT code's by a mean 0.004 eV (0.6% of their mean size), and by at most 0.03."], "outcome": "The top is a saddle that was converged on DFT's forces, with a negative curvature along its mode. DFT relaxations from its two sides gave the structures before and after it. Those could stop at 0.05 eV/Å, so either may be a shelf and no true minimum.", "top_above_the_reactants_eV": {"rev-vdW-DF2": 1.29, "r²SCAN+rVV10": 1.33, "optB88-vdW": 1.39, "RPBE": 1.66, "range": "0.37 eV, 26% of their mean size (0.10 eV without RPBE)"}, "top_above_the_free_molecule_eV": {"rev-vdW-DF2": 0.8, "r²SCAN+rVV10": 0.76, "optB88-vdW": 0.82, "RPBE": 1.9, "range": "1.14 eV, 107% of their mean size (0.06 eV without RPBE)", "signs": "agree"}, "reaction_energy_eV": {"rev-vdW-DF2": 0.68, "r²SCAN+rVV10": 0.72, "optB88-vdW": 0.61, "RPBE": 0.93, "range": "0.32 eV, 44% of their mean size (0.11 eV without RPBE)", "signs": "agree"}, "rates": {"about": "By transition-state theory, at kT/h over the highest in free energy of the top and the two sides, with no tunnelling, diffusion or count of equivalent paths. Where two fragments meet, a constant is per site, and is to be multiplied by both coverages. The adsorbate's atoms vibrate harmonically on a rigid slab, with imaginary modes and those under 50 cm⁻¹ raised to that, which understates the entropy of what is loosely bound.", "°C": [200, 300, 400], "forward": {"rev-vdW-DF2_zero_point_change_to_the_top_eV": -0.13, "rev-vdW-DF2_prefactor_over_the_top_at_300_°C_per_s": "1.0e+12", "log10_rate_constant_per_s": {"rev-vdW-DF2": [-0.4, 1.8, 3.3], "r²SCAN+rVV10": [-0.8, 1.4, 3.1], "optB88-vdW": [-1.5, 0.9, 2.6], "RPBE": [-4.3, -1.4, 0.6], "range": [3.9, 3.2, 2.7], "range_without_RPBE": [1.1, 0.9, 0.7]}}, "backward": {"rev-vdW-DF2_zero_point_change_to_the_top_eV": -0.01, "rev-vdW-DF2_prefactor_over_the_top_at_300_°C_per_s": "6.2e+12", "log10_rate_constant_per_s": {"rev-vdW-DF2": [6.4, 7.5, 8.3], "r²SCAN+rVV10": [6.4, 7.6, 8.4], "optB88-vdW": [4.6, 6.0, 7.0], "RPBE": [5.1, 6.5, 7.5], "range": [1.8, 1.6, 1.4], "range_without_RPBE": [1.8, 1.6, 1.4]}}, "from_the_gas": {"about": "Of an ideal gas that is trapped at every collision, and then either leaves or takes this step, on 15 sites a nm².", "collisions_per_site_and_s_at_10_Pa": [11000.0, 9600.0, 8900.0], "log10_chance_per_collision": {"rev-vdW-DF2": [-11.0, -9.6, -8.6], "r²SCAN+rVV10": [-10.7, -9.3, -8.4], "optB88-vdW": [-11.3, -9.8, -8.8], "RPBE": [-22.8, -19.3, -16.9], "range": [12.1, 10.0, 8.5], "range_without_RPBE": [0.6, 0.5, 0.4]}}}, "in_rev-vdW-DF2": {"apart": {"CH3CH(CH3)CH3*": "no bond to the slab", "CH3C(CH3)CH3*": "C to 1 Si", "H*": "H to 1 Ru"}, "along_the_path": {"before": {"eV_against_the_top_on_the_structures_mesh": -1.28, "parting_C5–H6_Å": 1.14, "bonded": "no bond to the slab"}, "top": {"eV_against_the_top_on_the_structures_mesh": 0.0, "parting_C5–H6_Å": 1.8, "bonded": "C to 1 Ru; H to 1 Ru"}, "after": {"eV_against_the_top_on_the_structures_mesh": -0.04, "parting_C5–H6_Å": 2.15, "bonded": "C to 1 Ru; H to 1 Ru"}}, "at_the_top": {"bonds_to_the_slab_Å": {"C5–Ru(s)": [2.46], "H6–Ru(s)": [1.62]}, "own_bonds_Å": {"C1–C5": 1.52, "C5–C7": 1.53, "C5–C11": 1.53}, "bader_charge_e": -0.16, "bader_charges_e": {"C1": 0.03, "C5": -0.07, "C7": 0.02, "C11": 0.02}, "work_function_eV": {"clean": 5.14, "with_it": 4.56}, "d_band_centre_of_the_bonded_atoms_when_clean_eV": -1.33, "largest_move_of_a_slab_atom_Å": 0.21, "wavenumbers_cm-1": "397i 42 61 81 162 185 267 296 314 323 378 407 419 458 781 905 905 926 995 1007 1079 1182 1191 1343 1343 1369 1407 1409 1413 1432 1437 1439 1978 2871 2887 2891 2947 2949 2962 2981 2982 3005", "structure_Å": "C1 0.00 0.00 2.92; H2 0.03 -0.02 4.03; H3 0.96 0.41 2.58; H4 -0.07 -1.04 2.58; C5 -1.20 0.85 2.52; H6 -2.24 1.57 1.23; C7 -1.01 2.26 3.07; H8 -0.86 2.20 4.16; H9 -1.88 2.91 2.89; H10 -0.12 2.75 2.64; C11 -2.47 0.21 3.07; H12 -3.37 0.81 2.89; H13 -2.35 0.09 4.17; H14 -2.64 -0.80 2.64; Ru(s) -1.31 0.93 0.06"}}, "notes": ["In RPBE the reactant lies above the free molecule at this structure, so that method's rates here mean little.", "No barrier was sought between the gas and its adsorbed state."], "run_times": ["a search for a fragment's poses with the learned potential PET-MAD (78 atoms): 411 s on 16 vCPUs (AMD EPYC).", "a search for a step's saddles with the learned potential PET-MAD (78 atoms): 405 s on 16 vCPUs (AMD EPYC).", "rev-vdW-DF2 search for a saddle and its ends in our DFT code, with the learned potential PET-MAD choosing the steps (78 atoms): 1,032 s on 16 vCPUs (Intel Xeon).", "rev-vdW-DF2 relaxation of a slab in our DFT code (64 atoms): 22 s on 16 vCPUs (AMD EPYC).", "rev-vdW-DF2 single point on a slab in our DFT code, with a search for lower electronic states, 3 runs (64 to 78 atoms): 13 to 212 s each on 16 vCPUs (AMD EPYC).", "r²SCAN+rVV10 single point on a slab in our DFT code, with a search for lower electronic states, 2 runs (64 to 78 atoms): 79 to 93 s each on 16 vCPUs (AMD EPYC).", "optB88-vdW single point on a slab in our DFT code, with a search for lower electronic states, 2 runs (64 to 78 atoms): 22 to 40 s each on 16 vCPUs (AMD EPYC).", "RPBE single point on a slab in our DFT code, with a search for lower electronic states, 2 runs (64 to 78 atoms): 19 to 28 s each on 16 vCPUs (AMD EPYC).", "searches for saddles and their ends with a learned potential, and not DFT (78 atoms): 5 s on one shared H100.", "rev-vdW-DF2 force constants of an adsorbate by finite differences in our DFT code, 3 runs (78 atoms): 249 to 354 s each on 16 vCPUs (AMD EPYC)."]}